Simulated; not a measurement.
{"formula": "Zr2Ni2Sn", "space_group": "P4_2/mnm", "property": "relaxed structure and formation energy", "method": {"name": "r²SCAN", "program": "dft", "known_error": "On alloys and other crystals with few anions or none in our tests, it missed measured formation enthalpies by 0.05 eV per atom and volumes by 1.5% on average. Its competing phases and elements may have used one too. Put on one zero, their energies agreed within 0.13 meV per atom in nine of ten, but about one magnetic run in fifty ended in another state."}, "notes": ["A learned potential took the relaxation's first steps, and DFT finished it. No distortion of lower symmetry was looked for, except any that an order of spins or orbitals brings, so the crystal may be unstable against one.", "The values with spin–orbit coupling rest on a further run, with no atom moved. All the others leave it out.", "The hull is built from a list of measured and predicted phases of these elements, in the same method. Most of those were relaxed by a learned potential and then loosely by DFT, which in a few left the potential's cell as it was.", "In our tests the cohesive energies of 22 transition metals missed by 0.4 eV per atom on average, and a compound carries its elements' errors in proportion.", "The states at the Fermi level are averaged over about 0.1 eV.", "A label such as Zr1 counts that element's sites, in the structure's order.", "The formation energy is relative to ω-Zr (lower in r²SCAN than its usual form), ferromagnetic fcc Ni and grey Sn.", "r²SCAN puts grey tin, the reference for Sn, about 0.1 eV per atom too far below white tin, the metal (against the real difference in Mehl et al., arXiv:2010.07168). So a metal's formation energy can be about 0.1 eV too high for each Sn atom, as our fit to measured intermetallics also finds, with a wide scatter. That changes its energy above the hull only where elemental Sn is a competing phase."], "structure": {"cell": {"a": 7.067, "c": 6.82}, "sites": [["Zr", "4f", 0.1556, 0.1556, 0], ["Zr", "4g", 0.3178, 0.6822, 0], ["Ni", "8j", 0.3743, 0.3743, 0.215], ["Sn", "4d", 0, 0.5, 0.25]], "relaxed_in": "r²SCAN", "before_relaxation": {"source": "a calculated one from the Materials Project", "space_group": "P4_2/mnm", "cell": {"a": 7.111, "c": 6.854}, "sites": [["Zr", "4f", 0.1549, 0.1549, 0], ["Zr", "4g", 0.3167, 0.6833, 0], ["Ni", "8j", 0.3746, 0.3746, 0.2152], ["Sn", "4d", 0, 0.5, 0.25]]}}, "values": {"formation_energy_eV_per_atom": -0.598, "energy_above_hull_meV_per_atom": 37, "cohesive_energy_eV_per_atom": 5.39, "band_gap_eV": 0.0, "states_at_fermi_level_per_eV_per_atom": 0.54, "unenhanced_sommerfeld_coefficient_mJ_per_K2_per_mol_of_atoms": 1.28, "density_g_per_cm3": 8.16, "volume_Å3_per_atom": 17.03, "magnetic_order": "none", "formation_energy_with_spin_orbit_eV_per_atom": -0.598, "band_gap_with_spin_orbit_eV": 0.0, "states_at_fermi_level_with_spin_orbit_per_eV_per_atom": 0.54, "dimensions_of_bonding": 3, "is_polar": false, "nearest_neighbours_Å": {"Ni–Ni": 2.51, "Zr–Ni": 2.63, "Ni–Sn": 2.8}, "neighbours": {"Zr1": "6 Ni (2 at 2.63 and 4 at 2.79 Å), 5 Zr (1 at 3.11, 2 at 3.42 and 2 at 3.54 Å) and 4 Sn at 3.17 Å", "Zr2": "6 Ni (4 at 2.65 and 2 at 2.73 Å), 4 Sn at 3.10 Å and 4 Zr (2 at 3.42 and 2 at 3.54 Å)", "Ni": "2 Ni at 2.51 and 2.93 Å, 6 Zr at 2.63 to 2.79 Å and 2 Sn at 2.80 Å", "Sn": "4 Ni at 2.80 Å, 8 Zr (4 at 3.10 and 4 at 3.17 Å) and 2 Sn at 3.41 Å"}, "lowest_mixture_of_other_formulas": [{"formula": "ZrNiSn", "space_group": "F-43m", "share_of_atoms": 0.6, "formation_energy_eV_per_atom": -0.754, "structure_is_from": "the Materials Project"}, {"formula": "ZrNi", "space_group": "Cmcm", "share_of_atoms": 0.4, "formation_energy_eV_per_atom": -0.456, "structure_is_from": "the Materials Project"}], "energy_above_that_mixture_meV_per_atom": 37}, "measured": ["Measured at an unlisted temperature, in space group P4/mbm: a = 7.066 Å and c = 3.414 Å (Russian Metallurgy, page 122, 1994; COD 1540999). The relaxed volume is 0.1% smaller. The relaxed crystal is less symmetric than the measured one: its atoms are displaced by up to 0.24 Å. The measured crystal has half as many atoms in its primitive cell.", "Measured on Zr2Ni2Sn (P4/mbm): volume 17.05 Å³/atom (diffraction)."], "notes_on_the_results": {"notes": ["Another structure of this formula, a measured one (COD 1540999) in space group P4/mbm, lies 9 meV per atom above the crystal.", "The relaxed crystal is itself among the listed phases, one from the Materials Project, and the Materials Project or the COD lists a sample in its space group.", "No lower state came from starting with parallel or opposed spins."]}, "run_times": {"relaxation_and_ground_state": ["The learned potential PET-OMat, first guess at the structure, which DFT may not use (20 atoms): 9 s on 4 vCPUs (AMD EPYC).", "r²SCAN single point, 2 runs (20 atoms): 25 s (36 k-points, spin-polarised) and 27 s (5×5×5 k-mesh, light settings) on 4 vCPUs (AMD EPYC).", "r²SCAN single point, 9 runs (20 atoms): from 10 s to 26 s (both of those: 5×5×5 k-mesh, spin-polarised, light settings) on 16 vCPUs (AMD EPYC), summing to 2.5 min.", "r²SCAN relaxation (20 atoms, 108 k-points, 4 steps): 15 s on 16 vCPUs (AMD EPYC).", "r²SCAN single point with band energies (20 atoms, 128 k-points, bands at 88 k-points): 26 s on 16 vCPUs (AMD EPYC).", "r²SCAN single point with density of states (20 atoms, 54 k-points, 432-point k-mesh for the density of states): 14 s on 16 vCPUs (AMD EPYC).", "r²SCAN+SOC single point with density of states (20 atoms, 54 k-points, 432-point k-mesh for the density of states): 47 s on 16 vCPUs (AMD EPYC).", "Together these used 71 vCPU-minutes."]}}